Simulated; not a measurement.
{"formula": "Pb4(BO3)2(SO4)", "space_group": "P2_1/c", "property": "the band gap in LAK, TASK, mTASK or HLE17, semilocal stand-ins for a hybrid", "method": {"name": "a meta-GGA made for gaps, starting from the crystal as relaxed in r²SCAN", "program": "VASP 6.6.1", "settings": {"functional": "mTASK"}, "run_in": "mTASK", "in_general": "Each meta-GGA is self-consistent on the ground state's structure and magnetic order, without spin–orbit coupling. Against measured gaps, our mean signed errors for s–p semiconductors and for insulators over 4.5 eV were: TASK +0.1 and −0.5 eV, mTASK +0.4 and +0.5, LAK −0.2 and −2.4, HLE17 −0.3 and −1.7, and r²SCAN −0.6 and −2.5. All were low for oxides with empty d shells, and TASK averaged −0.7 in oxides and fluorides. VASP gives the levels, and our own scripts find the band edges. Any check in GPAW calls Libxc through a wrapper of our own for LAK and HLE17, and makes some of its PAW files afresh.", "caveats": ["With Tl, Pb or Bi, mTASK's gaps lay 1.0 eV over the measured ones on average in our six tests, partly for want of spin–orbit coupling."]}, "notes": ["With Tl, Pb or Bi, mTASK's gaps lay 1.0 eV over the measured ones on average in our six tests, partly for want of spin–orbit coupling."], "values": {"band_gap_in_mTASK_in_eV": 5.09, "excess_of_the_least_direct_gap_over_the_band_gap_in_mTASK_in_eV": 0.12}, "structure": {"cell": {"a": 6.983, "b": 15.913, "c": 9.572, "beta": 109.64}, "sites": [["Pb", "4e", 0.0023, 0.1816, 0.4241], ["Pb", "4e", 0.138, 0.062, 0.7944], ["Pb", "4e", 0.35, 0.0682, 0.2014], ["Pb", "4e", 0.4535, 0.6718, 0.9118], ["B", "4e", 0.2044, 0.2447, 0.2267], ["B", "4e", 0.267, 0.5025, 1.0003], ["S", "4e", 0.289, 0.6326, 0.5109], ["O", "4e", 0.0594, 0.2015, 0.7439], ["O", "4e", 0.0925, 0.5961, 0.5051], ["O", "4e", 0.1819, 0.5095, 0.8475], ["O", "4e", 0.2316, 0.0676, 0.5736], ["O", "4e", 0.257, 0.2445, 0.1014], ["O", "4e", 0.2835, 0.1828, 0.3337], ["O", "4e", 0.2983, 0.7236, 0.5514], ["O", "4e", 0.3173, 0.624, 0.3649], ["O", "4e", 0.3904, 0.5667, 0.0764], ["O", "4e", 0.4569, 0.5898, 0.6287]], "relaxed_in": "r²SCAN", "starting_structure": "a measured one from the Crystallography Open Database"}, "notes_on_the_results": {"notes": ["Band gap in mTASK, by VASP, on the structure that r²SCAN gave: 5.09 eV, indirect, from the zone-boundary point k = (0, 0.5, 0.5) to Γ. The least direct gap is 5.21 eV, at Γ. Here k is in the reciprocal axes of the conventional cell.", "Band gap in r²SCAN itself, by our DFT code in the ground state: 3.49 eV, indirect, from the zone-boundary point k = (0, 0.5, 0.5) to Γ."]}, "run_times": {"this_calculation": ["VASP, mTASK ground state and band-edge search (68 atoms, 12 k-points): 3.8 h on 16 vCPUs (AMD EPYC)."]}}